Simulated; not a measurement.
{"guest": "B", "face": "W(100)", "about": "B in place of W, from the face inwards. That bears on whether it gathers at the face of a growing film of W, or is buried in it.", "method": "Plane-wave PAW DFT in VASP 6.6.1, with its usual datasets at 450 eV. rev-vdW-DF2 made the structures, from the proposals of the learned potential PET-MAD. RPBE, BEEF-vdW and r²SCAN+rVV10 are single points on those, with all lengths scaled to each one's own lattice. The face is an ideal one, in a small cell with no other defect, and energies are electronic unless they say otherwise. The slab is W56, 9.4 Å thick with its lowest 16 atoms held, in a cell of 0.81 nm² by 23 Å. Its k-mesh is 3×3 for structures and 4×4 shifted for energies, which are extrapolated from a Gaussian smearing of 0.2 eV, and have a dipole correction. The slab's runs have no spin, and each state was tested for a magnet from one start in rev-vdW-DF2. Against rev-vdW-DF2's, lengths are +0.8% in RPBE, +0.5% in BEEF-vdW, -0.1% in r²SCAN+rVV10. The guest is counted from BH3 less 3/2 H2, in the gas, and the atom that it replaces from solid W.", "search": "One W atom was replaced in each of 4 of its planes. At each site, PET-MAD relaxed 32 starts up to 1.5 Å off the site, and DFT the lowest one or two that stayed within 2.4 Å of it and left the other atoms on theirs. Any structure in which whole planes of the film had slid was set aside, even if lower, since these values are for the unfaulted film. The guest may be lower between the atoms, on top of the face, or where a neighbour has filled the site, none of which is sought here, and nor is any barrier.", "known_errors": ["Our check against measurements, mostly quoted ones, had only lone atoms in pure metals, with no halogen and only two on a lattice site. It added the interstitials' zero-point energies. For the deepest H's energy against the enthalpy of solution in the bulk, in 14 cases (H), rev-vdW-DF2 was off by a mean 0.11 eV (24% of their mean size), and by 21% in the changes between them, which met our mark. The first figure is 42% in RPBE, 52% in BEEF-vdW and 23% in r²SCAN+rVV10. For the face's state against the deepest, beside the enthalpy of segregation, in 15 cases (C, S, Si and H), rev-vdW-DF2 was off by a mean 0.29 eV (23% of their mean size), and by 56% in the changes between them, which missed our mark. The first figure is 25% in RPBE, 25% in BEEF-vdW and 30% in r²SCAN+rVV10. Those on a lattice site were off by 0.70 eV (50%) and 0.75 eV (79%), against measurements that we had marked beforehand as weak.", "In random samples, the differences between a case's states and tops moved by a mean 0.01 eV (1% of their mean size) and at most 0.10 eV, in 174 cases, with two more k-points each way in rev-vdW-DF2. Lone atoms' formation energies then moved by a mean 0.01 eV (1% of their mean size) and at most 0.14 eV, in 171 cases. The Bader charges' grid wasn't tested.", "Our DFT code, a second code with its own datasets, differed on the energies between states and tops by a mean 0.02 eV (1% of their mean size) and at most 0.14 eV, in 122 cases, and in r²SCAN+rVV10 by a mean 0.02 eV (1% of their mean size) and at most 0.15 eV, in 122 cases. It didn't repeat the formation energies.", "On lattice sites, a larger slab moved those differences in rev-vdW-DF2 by a mean 0.11 eV (13% of their mean size) and at most 0.53 eV, in 18 cases, and the formation energies by a mean 0.09 eV (5% of their mean size) and at most 0.59 eV, in 20 cases.", "Between the atoms, a larger slab moved those differences in rev-vdW-DF2 by a mean 0.08 eV (4% of their mean size) and at most 0.37 eV, in 9 cases, and the formation energies by a mean 0.05 eV (4% of their mean size) and at most 0.20 eV, in 9 cases.", "With three times the starts, on the same potential, 1 of 119 states and 1 of 15 tops were new or over 0.05 eV lower."], "sites": [{"site_under_the_outermost_atoms_Å": 0.0, "the_guest_lies": "beside or over the vacancy, rather than in it", "formation_energy_eV": {"rev-vdW-DF2": -1.73, "RPBE": -1.47, "BEEF-vdW": -1.53, "r²SCAN+rVV10": -1.73, "range": "0.26 eV, 16% of their mean size", "signs": "agree"}, "energy_over_that_at_4.6_Å_eV": {"rev-vdW-DF2": -3.63, "RPBE": -3.57, "BEEF-vdW": -3.71, "r²SCAN+rVV10": -3.96, "range": "0.39 eV, 10% of their mean size", "signs": "agree"}, "in_rev-vdW-DF2": {"move_off_the_site_Å": 0.83, "height_over_the_clean_face's_outermost_atoms_Å": -0.79, "nearest_neighbours_Å": {"W": [2.27, 2.29, 2.3, 2.3, 2.35]}, "bader_charge_e": -0.86, "largest_move_of_a_film_atom_Å": 0.29, "it_and_its_neighbours_Å": "B 0.00 0.00 -0.79; W 2.18 0.00 -1.43; W -2.20 0.00 -1.42; W 0.01 2.21 -1.42; W 0.01 -2.22 -1.42; W 0.00 0.00 -3.14"}}, {"site_under_the_outermost_atoms_Å": 1.5, "the_guest_lies": "beside or over the vacancy, rather than in it", "formation_energy_eV": {"rev-vdW-DF2": -0.54, "RPBE": -0.28, "BEEF-vdW": -0.28, "r²SCAN+rVV10": -0.28, "range": "0.26 eV, 75% of their mean size", "signs": "agree"}, "energy_over_that_at_4.6_Å_eV": {"rev-vdW-DF2": -2.44, "RPBE": -2.39, "BEEF-vdW": -2.46, "r²SCAN+rVV10": -2.51, "range": "0.12 eV, 5% of their mean size", "signs": "agree"}, "in_rev-vdW-DF2": {"move_off_the_site_Å": 0.86, "height_over_the_clean_face's_outermost_atoms_Å": -2.34, "nearest_neighbours_Å": {"W": [2.29, 2.29, 2.34, 2.34, 2.34, 2.34, 2.34]}, "bader_charge_e": -0.83, "largest_move_of_a_film_atom_Å": 1.06, "it_and_its_neighbours_Å": "B 0.00 0.00 -2.34; W 0.00 -1.32 -0.46; W 0.00 1.32 -0.46; W 0.00 0.00 -4.67; W 0.00 -2.23 -3.05; W 0.00 2.23 -3.05; W 2.23 0.00 -3.06; W -2.23 0.00 -3.06"}}, {"site_under_the_outermost_atoms_Å": 3.1, "the_guest_lies": "beside or over the vacancy, rather than in it", "formation_energy_eV": {"rev-vdW-DF2": 1.23, "RPBE": 1.47, "BEEF-vdW": 1.52, "r²SCAN+rVV10": 1.57, "range": "0.34 eV, 23% of their mean size", "signs": "agree"}, "energy_over_that_at_4.6_Å_eV": {"rev-vdW-DF2": -0.68, "RPBE": -0.64, "BEEF-vdW": -0.65, "r²SCAN+rVV10": -0.66, "range": "0.04 eV, 6% of their mean size", "signs": "agree"}, "in_rev-vdW-DF2": {"move_off_the_site_Å": 0.83, "height_over_the_clean_face's_outermost_atoms_Å": -3.9, "nearest_neighbours_Å": {"W": [2.32, 2.33, 2.33, 2.33, 2.39]}, "bader_charge_e": -0.69, "largest_move_of_a_film_atom_Å": 0.09, "it_and_its_neighbours_Å": "B 0.00 0.00 -3.90; W -2.20 0.00 -4.65; W 0.02 -2.21 -4.64; W 0.02 2.21 -4.64; W 2.22 0.00 -4.62; W 0.02 0.00 -6.29"}}, {"site_under_the_outermost_atoms_Å": 4.6, "the_guest_lies": "beside or over the vacancy, rather than in it", "formation_energy_eV": {"rev-vdW-DF2": 1.91, "RPBE": 2.11, "BEEF-vdW": 2.18, "r²SCAN+rVV10": 2.23, "range": "0.32 eV, 15% of their mean size", "signs": "agree"}, "in_rev-vdW-DF2": {"move_off_the_site_Å": 0.87, "height_over_the_clean_face's_outermost_atoms_Å": -3.78, "nearest_neighbours_Å": {"W": [2.29, 2.29, 2.29, 2.29, 2.41]}, "bader_charge_e": -0.69, "largest_move_of_a_film_atom_Å": 0.11, "it_and_its_neighbours_Å": "B 0.00 0.00 -3.78; W -2.18 0.00 -3.10; W 2.19 0.00 -3.11; W 0.05 -2.19 -3.10; W 0.05 2.19 -3.10; W -0.02 0.00 -1.36"}}], "run_times": ["rev-vdW-DF2 single points on a crystal at several volumes in VASP (1 atoms): 403 s on 16 vCPUs (AMD EPYC).", "RPBE single points on a crystal at several volumes in VASP (1 atoms): 21 s on 16 vCPUs (AMD EPYC).", "BEEF-vdW single points on a crystal at several volumes in VASP (1 atoms): 228 s on 16 vCPUs (Intel Xeon).", "r²SCAN+rVV10 single points on a crystal at several volumes in VASP (1 atoms): 94 s on 16 vCPUs (AMD EPYC).", "a search with the learned potential PET-MAD, 5 runs (56 atoms): 69 to 147 s each on 16 vCPUs (AMD EPYC).", "rev-vdW-DF2 relaxation of a slab in VASP, with the learned potential PET-MAD choosing the steps, 9 runs (56 atoms): 987 to 3,365 s each on 16 vCPUs (AMD EPYC, Intel Xeon).", "rev-vdW-DF2 single point on a slab in VASP, with Bader's charges by critic2, 5 runs (56 atoms): 701 to 1,105 s each on 16 vCPUs (AMD EPYC).", "RPBE, BEEF-vdW and r²SCAN+rVV10 single points on a slab in VASP, 5 runs (56 atoms): 2,452 to 5,602 s each on 16 vCPUs (AMD EPYC, Intel Xeon).", "rev-vdW-DF2 test for spin in VASP, 5 runs (56 atoms): 1,723 to 5,188 s each on 16 vCPUs (AMD EPYC).", "rev-vdW-DF2 relaxation of a molecule, and its single points in four functionals, in VASP, 2 runs (2 to 4 atoms): 132 to 462 s each on 16 vCPUs (AMD EPYC)."]}